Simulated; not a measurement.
{"formula": "Na3Al2(PO4)2F3", "space_group": "Cmc2_1", "property": "refractive index and optical absorption", "method": {"name": "r²SCAN by independent particles, moved to HSE06's gap, without excitons, local fields, phonons or spin–orbit coupling", "program": "dft", "known_error": "In our tests on 54 crystals with direct gaps over 1.2 eV, it missed the refractive index measured below the gap by 3% on average, while Abbe numbers were about a quarter too high, and absorption near the edge was often only half the measured."}, "notes": ["The onsets share the error of HSE06's gap. In our tests on 19 crystals other than halides to which it gave over 6 eV, HSE06 missed the measured gap, mostly an edge of absorption, by 0.65 eV on average, and was usually too narrow.", "The remaining notes are on the crystal's structure and ground state.", "The gap in r²SCAN is typically 20 to 30% too narrow, by our tests."], "structure": {"cell": {"a": 10.373, "b": 8.785, "c": 8.77}, "sites": [["Na", "4a", 0, 0.025, 0], ["Na", "4a", 0, 0.2734, 0.2321], ["Na", "4a", 0, 0.3745, 0.8582], ["Al", "8b", 0.1788, 0.2542, 0.5163], ["P", "8b", 0.2466, -0.0022, 0.7615], ["O", "8b", 0.1604, 0.0953, 0.6595], ["O", "8b", 0.158, 0.1034, 0.3589], ["O", "8b", 0.1611, 0.3987, 0.6684], ["O", "8b", 0.1654, 0.4049, 0.3634], ["F", "4a", 0, 0.2522, 0.5087], ["F", "8b", 0.1451, 0.2451, 0.0177]], "relaxed_in": "r²SCAN", "starting_structure": "a calculated one from the Materials Project"}, "values": {"refractive_index_at_long_wavelengths": 1.51, "electronic_permittivity": 2.29, "refractive_index_at_589_nm": 1.52, "birefringence_at_long_wavelengths": 0.004, "birefringence_at_589_nm": 0.004, "abbe_number": 95, "onset_of_direct_absorption_at_1_per_μm_eV": 8.52, "onset_above_band_gap_eV": 1.78, "onset_of_direct_absorption_at_10_per_μm_eV": 9.08, "direct_absorption_at_589_nm_per_μm": 0, "efficiency_of_an_ideal_solar_cell_0.5_μm_thick_by_direct_absorption_percent": 0.0}, "ground_state": {"method": "r²SCAN", "program": "dft", "energy_above_hull_meV_per_atom": 6, "magnetic_order": "none"}, "notes_on_the_results": {"notes": ["Every transition is moved up by 1.13 eV, which makes the least direct gap 6.76 eV, as in HSE06. That is also its band gap, to within 0.02 eV.", "The transition across r²SCAN's least direct gap, at Γ, is forbidden or nearly so: its Kane energy 2|p|²/m is under 0.01 eV. The first transition at that point whose mean Kane energy is 1 eV or more lies 1.96 eV higher.", "Direct absorption that is under 1 per μm, but can still matter in a thick piece, begins at the least direct gap of 6.76 eV.", "Some polarisation reaches 1 per μm at 8.29 eV, and at 8.77 eV all of them do, a spread of 0.48 eV. By axis, it is first reached at 8.77 eV along a, 8.42 eV along b and 8.29 eV along c.", "Up to 14 eV, the mean ε₂, smoothed by 0.1 eV, has peaks of 0.83 at 10.5 eV, 2.3 at 11.6 eV, 2.3 at 12.3 eV and 2.4 at 13.5 eV."]}, "run_times": {"this_property": ["HSE06 single point with band energies (36 atoms, 3×3×3 k-mesh, bands at 6 k-points): 23 s on 16 vCPUs (AMD EPYC).", "r²SCAN single point with independent-particle optics (36 atoms, 48 k-points, 211 bands, k·p interpolation between the k-points): 4.0 min on 4 vCPUs (Intel Xeon).", "r²SCAN single point with independent-particle optics (36 atoms, 48 k-points, 1 k-point for the optics, 67 empty bands): 78 s on 4 vCPUs (Intel Xeon).", "Together these used 27 vCPU-minutes."]}}